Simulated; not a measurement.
{"fragment": "CH2CHCHCO", "formula": "C4H4O", "face": "Ru(0001)", "about": "Part of a network of reactions for the thermal atomic layer deposition of Ru on itself. The slab was cut from the crystal at rev-vdW-DF2's lattice (a = 2.711, c = 4.276 Å), and is 6.4 Å thick, with its lowest 50% of atoms held. In rev-vdW-DF2's tests of this slab with Cl, CO and an adatom, a finer k-mesh than the energies' moved an energy of adsorption by up to 0.01 eV (0.5%), a wider cell (where the site was the same) by 0.01 eV (0.6%), and more held layers by 0.07 eV (3.3%), where the percentages are of those energies' mean size.", "method": "Plane-wave PAW DFT. rev-vdW-DF2 made the structures and vibrations, from starts that learned potentials proposed, and r²SCAN+rVV10, optB88-vdW and RPBE are single points on those structures. optB88-vdW is close kin to rev-vdW-DF2, so their agreement shows little, and RPBE has no dispersion, so it binds large fragments too weakly. A star marks what is adsorbed. Each fragment is alone in its cell on a clean face, where a film that grows is crowded and rough. Energies are electronic, with no zero-point energy unless they say so. The slab is Ru64, with its lowest 32 atoms held, in a cell of 1.02 nm² by 22.5 Å, with a dipole correction. Its k-mesh is 2×2 shifted for structures and 3×3 shifted for energies, which are extrapolated from a Gaussian smearing of 0.2 eV. Each energy had a search for lower electronic states. rev-vdW-DF2's also tested for a magnet, and the other methods have spin only where it found one. Free molecules and solids were relaxed in rev-vdW-DF2 too, in cells and meshes of their own, and each method has one cutoff for them and the slab. Atoms count as bonded within 1.22 times the sum of their covalent radii plus 0.1 Å, and hollows of different stacking aren't told apart. Wavenumbers are with the slab held still, so by the reduced mass the stretch of a bond to one of its atoms is too low, by up to about half where that atom is much the lighter.", "search": "The learned potential PET-MAD relaxed 112 starts, which were made by docking it at random sites. It then tried 96 changes to the lowest. Another learned potential relaxed 144 more starts. DFT relaxed 5 of the proposed structures.", "known_errors": ["Against 9 binding energies of H, O and small molecules on Ru, Rh and Ir, derived from measurements, the mean absolute error was 0.33 eV (29% of the mean size) in rev-vdW-DF2, 0.49 (43%) in r²SCAN+rVV10, 0.33 (29%) in optB88-vdW and 0.29 (25%) in RPBE. In rev-vdW-DF2, all of them were too strong. RPBE's error is mostly that of NH₃ and two alkanes, which it binds too weakly or not at all. In rev-vdW-DF2, 7 differences between them of over 0.2 eV (0.61 on average) were 25% off, and 100% had the right sign. So rev-vdW-DF2 missed our pass mark (0.2 eV and 25%, with differences under 50% off and 85% right in sign). Trends between faces are barely tested. No measured case had a halogen, a precursor or a large ligand, or was on Mo or a compound.", "A random 75 early fragments were searched again, about three times as hard and from another seed. In rev-vdW-DF2 that found a state over 0.1 eV lower (3% of a mean formation energy) in 6 of them, by at most 0.8 eV. The larger ones among them had had about 50 to 65 starts on PET-MAD, where later ones have 112."], "adsorption_energy_eV": {"reaction": "CH2CHCHCO(g) → CH2CHCHCO*", "rev-vdW-DF2": -3.33, "r²SCAN+rVV10": -3.75, "optB88-vdW": -3.17, "RPBE": -1.76, "range": "1.99 eV, 66% of their mean size (0.58 eV without RPBE)", "signs": "agree"}, "formation_energy_eV": {"reaction": "4 CH4(g) + H2O(g) → CH2CHCHCO* + 7 H2(g)", "rev-vdW-DF2": 3.09, "r²SCAN+rVV10": 3.43, "optB88-vdW": 3.13, "RPBE": 4.96, "range": "1.87 eV, 51% of their mean size (0.34 eV without RPBE)", "signs": "agree"}, "desorption": {"about": "Whole, by detailed balance with an ideal gas, assuming that every collision sticks with no barrier, on 15 sites a nm². It may react sooner. The adsorbate's atoms vibrate harmonically on a rigid slab, with imaginary modes and those under 50 cm⁻¹ raised to that, which understates the entropy of what is loosely bound.", "°C": [200, 300, 400], "rev-vdW-DF2_zero_point_change_on_adsorbing_eV": 0.03, "free_energy_of_adsorption_at_10_Pa_eV": {"rev-vdW-DF2": [-1.86, -1.56, -1.25], "r²SCAN+rVV10": [-2.28, -1.97, -1.67], "optB88-vdW": [-1.7, -1.39, -1.09], "RPBE": [-0.29, 0.02, 0.32]}, "log10_rate_constant_per_s": {"rev-vdW-DF2": [-15.8, -9.7, -5.5], "r²SCAN+rVV10": [-20.3, -13.4, -8.6], "optB88-vdW": [-14.1, -8.3, -4.2], "RPBE": [0.9, 4.1, 6.3], "range": [21.2, 17.5, 14.9], "range_without_RPBE": [6.2, 5.1, 4.4]}}, "in_rev-vdW-DF2": {"bonded": "C to 1 Ru (×3); C to 3 Ru; O to 1 Ru", "bonds_to_the_slab_Å": {"C1–Ru(s)": [2.2], "C4–Ru(s)": [2.31], "C6–Ru(s)": [2.21], "C8–Ru(s)": [2.07, 2.33, 2.43], "O9–Ru(s)": [2.07]}, "own_bonds_Å": {"C1–H2": 1.09, "C1–H3": 1.09, "C1–C4": 1.42, "C4–H5": 1.1, "C4–C6": 1.46, "C6–H7": 1.1, "C6–C8": 1.44, "C8–O9": 1.31}, "bader_charge_e": -0.76, "bader_charges_e": {"C1": -0.14, "H2": 0.04, "H3": 0.04, "C4": -0.09, "H5": 0.04, "C6": -0.11, "H7": 0.06, "C8": 0.42, "O9": -1.02}, "work_function_eV": {"clean": 5.3, "with_it": 4.9}, "d_band_centre_of_the_bonded_atoms_when_clean_eV": -1.46, "largest_move_of_a_slab_atom_Å": 0.1, "wavenumbers_cm-1": "85 121 173 243 290 360 376 428 451 550 587 719 791 861 905 935 1011 1104 1192 1208 1337 1361 1421 2971 2995 3010 3081", "poses_and_their_eV_above_it_on_the_structures_mesh": [["C to 1 Ru (×3); C to 3 Ru; O to 1 Ru", 0.0], ["C to 1 Ru (×2); C to 2 Ru; H to 1 Ru; C to 3 Ru; O to 1 Ru", 0.03], ["C to 2 Ru; H to 1 Ru; C to 1 Ru (×2); C to 3 Ru; O to 1 Ru", 0.05], ["C to 2 Ru; H to 1 Ru; C to 1 Ru (×2); C to 3 Ru; O to 1 Ru", 0.12]], "structure_Å": "C1 0.00 0.00 2.23; H2 0.86 0.56 2.61; H3 0.00 -1.06 2.49; C4 -1.25 0.68 2.16; H5 -1.25 1.74 2.46; C6 -2.57 0.06 2.15; H7 -3.33 0.47 2.83; C8 -2.80 -1.28 1.65; O9 -3.86 -1.95 2.02; Ru(s) -0.31 0.35 0.08; Ru(s) -3.07 0.38 0.02; Ru(s) -4.45 -2.03 0.03; Ru(s) -1.70 -2.02 0.05"}, "run_times": ["a search for a fragment's poses with the learned potential PET-MAD (73 atoms): 534 s on 16 vCPUs (AMD EPYC).", "relaxations with a learned potential, and not DFT (73 atoms): 21 s on one shared H100.", "rev-vdW-DF2 relaxation of a slab, 6 runs (64 to 73 atoms): 29 to 117 s each on 16 vCPUs (AMD EPYC).", "rev-vdW-DF2 single point on a slab, with a search for lower electronic states, 4 runs (64 to 73 atoms): 16 to 347 s each on 16 vCPUs (AMD EPYC).", "r²SCAN+rVV10 single point on a slab, with a search for lower electronic states, 2 runs (64 to 73 atoms): 130 to 198 s each on 16 vCPUs (AMD EPYC).", "optB88-vdW single point on a slab, with a search for lower electronic states, 2 runs (64 to 73 atoms): 32 to 82 s each on 16 vCPUs (AMD EPYC).", "RPBE single point on a slab, with a search for lower electronic states, 2 runs (64 to 73 atoms): 24 to 52 s each on 16 vCPUs (AMD EPYC).", "rev-vdW-DF2 force constants of an adsorbate by finite differences in the DFT code, 2 runs (73 atoms): 403 to 659 s each on 16 vCPUs (AMD EPYC)."]}